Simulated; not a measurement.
{"formula": "Na2USnTe4", "space_group": "P2/m", "property": "Mössbauer parameters", "of": {"nucleus": "119Sn"}, "method": {"name": "r²SCAN+rVV10", "program": "dft", "known_error": "In our tests its isomer shifts missed 27 measured ones by 0.12 mm/s on average, and its splittings were typically a quarter off, and too large for tin(II)."}, "notes": ["The parameters are for atoms at rest. Velocities are for the γ ray of 23.87 keV. The splitting has the sign of eQVzz, for the excited level's tabulated quadrupole moment Q of −132 mb (Stone, IAEA, INDC(NDS)-0833, 2021).", "The hyperfine field rests on the calculated magnetic order, leaves out its orbital and dipolar parts, and isn't given as a value. At Sb in Pd₂MnSb it was 15% too large (Phys. Rev. C 13, OSTI 7362589).", "The isomer shift is against CaSnO₃ or SnO₂, from the density at the nucleus by a straight line that is fitted to the measured shifts of 27 sites. How well it ranks similar crystals hasn't been tested.", "Spin–orbit coupling is left out, which can move the gradients at and beside U, Sn and Te. In our tests it moved some heavy elements' by next to nothing, and Bi's in Bi₂Se₃ by over half.", "The gradients are those of the magnetic state, whose order, uneven filling of the orbitals or slight distortion can give a site a gradient or an asymmetry that the structure's symmetry forbids.", "The remaining notes are on the crystal's structure and ground state.", "A partly filled 5f shell has several states in r²SCAN, and a calculation can end in one that is up to 0.1 eV per atom above the lowest, with another gap and another ranking of the magnetic orders.", "The ground state's moments on uranium are the spins alone, without the orbital moments that spin–orbit coupling brings. The real moments on uranium, and their order, may be quite different, or they may vanish.", "Spin–orbit coupling, which is left out, splits the 5f bands of uranium, and may change the band gap markedly.", "r²SCAN+rVV10 can choose the wrong magnetic order, or give one to a crystal that really has none."], "caution": "The crystal's structure or ground state is in some doubt; see the notes after the results.", "values": {"sites": {"Sn": {"isomer_shift_mm_per_s": 3.67, "quadrupole_splitting_mm_per_s": -0.19, "Vzz_1e21_V_per_m2": 2.25, "asymmetry": 0.33, "Vzz_axis": "along c", "contact_hyperfine_field_T": null}}}, "structure": {"cell": {"a": 7.696, "b": 4.487, "c": 7.865, "beta": 109.11}, "sites": [["Na", "1a", 0, 0, 0], ["Na", "1f", 0, 0.5, 0.5], ["U", "1e", 0.5, 0.5, 0], ["Sn", "1g", 0.5, 0, 0.5], ["Te", "2m", 0.2641, 0, 0.7595], ["Te", "2n", 0.2654, 0.5, 0.2428]], "relaxed_in": "r²SCAN+rVV10", "starting_structure": "a calculated one from the Alexandria database"}, "ground_state": {"method": "r²SCAN+rVV10", "program": "dft", "energy_above_hull_meV_per_atom": 12, "magnetic_order": "ferromagnetic", "kind_of_order_is_decided_in_this_method": false}, "notes_on_the_results": {"notes": ["At Sn the calculation gives a contact hyperfine field of −36.6 T, counted as positive along the crystal's net spin moment.", "By Löwdin's projections, Sn's valence shell holds 1.91 s and 1.86 p electrons, of which the p orbital along the axis of Vzz holds 0.60 electrons, and the two across it 0.63 each on average. These counts move charge from anions to cations, so they compare only between sites with like neighbours, and to about 0.03 electron. In our tests an imbalance of under 0.2 electron followed the gradient poorly. In a few test crystals an s electron was worth about +3.6 mm/s of shift, and a p electron −0.4.", "The remaining notes are on the crystal's structure and ground state.", "The magnetic order is undecided, since the states that were compared may fill their orbitals differently.", "In r²SCAN+rVV10, a gap as narrow as this crystal's is often half the real one, or less."]}, "run_times": {"this_property": ["r²SCAN+rVV10 single point with electric field gradients (8 atoms, 168 k-points, spin-polarised): 3.0 min on 16 vCPUs (Intel Xeon).", "r²SCAN+rVV10 single point (8 atoms, 168 k-points, spin-polarised): 3.0 min on 16 vCPUs (Intel Xeon).", "Together these used 96 vCPU-minutes."]}}